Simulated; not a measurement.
{"formula": "K3FeO3", "space_group": "C2/m", "property": "band gap", "method": {"name": "HSE06, without phonons or spin–orbit coupling", "program": "dft", "known_error": "In our tests on 44 magnetic insulators of 3d metals, HSE06 missed the measured gap, mostly an edge of absorption, by 0.7 eV on average, and was usually too wide."}, "notes": ["Excitations within a partly filled d shell can absorb light far below this gap.", "The remaining notes are on the crystal's structure and ground state.", "A real form can lie above another if it is made at high pressure or temperature. DFT can also misrank two forms, as r²SCAN puts rutile above anatase, and hcp Co above bcc.", "r²SCAN+U can choose the wrong magnetic order, or give one to a crystal that really has none."], "values": {"band_gap_eV": 3.65, "gap_type": "direct", "valence_top_at": "Γ", "conduction_bottom_at": "Γ", "least_direct_gap_eV": 3.65, "sizes_of_the_largest_moments_within_atomic_spheres_μB": {"Fe": 3.69, "O": 0.22}}, "structure": {"cell": {"a": 7.137, "b": 11.074, "c": 6.473, "beta": 102.05}, "sites": [["K", "4g", 0, 0.1885, 0], ["K", "4h", 0, 0.2606, 0.5], ["K", "4i", 0.3736, 0, 0.1457], ["Fe", "4i", 0.1702, 0, 0.6436], ["O", "4i", 0.0978, 0, 0.3353], ["O", "8j", 0.2057, 0.3624, 0.2344]], "relaxed_in": "r²SCAN+U (U = 2.5 eV on Fe)", "starting_structure": "a measured one from the Crystallography Open Database"}, "ground_state": {"method": "r²SCAN+U", "program": "dft", "energy_above_hull_meV_per_atom": 10, "band_gap_eV": 2.69, "magnetic_order": "antiferromagnetic"}, "notes_on_the_results": {"notes": ["The remaining notes are on the crystal's structure and ground state.", "The crystal lies 10 meV per atom above another structure of this formula, one built by analogy in space group Cmc2_1."]}, "run_times": {"this_property": ["HSE06 single point with band energies (14 atoms, 30 k-points, bands at 4 k-points, spin-polarised): 57 s on 16 vCPUs (AMD EPYC)."]}}